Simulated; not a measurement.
{"material": "amorphous SiO₂/largely crystalline HfO₂ with an oxide layer of 50% Al and 50% Dy", "family": "dipole layers between amorphous silica and largely crystalline hafnia", "design": {"dopant": "Al", "codopant": "Dy", "share": 50}, "added_cations_1e14_per_cm2": {"Al": 3.63, "Dy": 3.63}, "method": "Learned potentials made this structure. NEP89 quenched the two films, and PET-MAD relaxed them, and then, with every mass set to 25 u, melted the middle of the stack at 5000 K, held it at 3200 K for 4.5 ps, cooled it to 1400 K in 9 ps and then to 100 K, and relaxed it. r²SCAN in our DFT code at 500 eV (PAW, Γ point, dipole correction) then relaxed it for up to 12 steps, towards 0.12 eV/Å. Atoms tagged 0 stayed where the potentials put them, and those tagged 2 moved as one body. The undoped stacks' and crystalline oxides' values were calculated beforehand in our DFT code, with the same PAW files. A threshold shift is the vacuum step of a blank, which is the same stack with a layer of HfO₂, less this stack's. The learned potential is poor for open 4f shells, so it melted Y in place of Dy, and only the DFT relaxation tells the two apart. There Dy is trivalent, with its 4f electrons held in the core, so their levels are left out of the gap.", "check_against_measurements": "This method missed its check: for six elements, differences between mean shifts were 0.32 V off, where 0.25 was allowed and predicting no change gives 0.44. That supports a large change's direction, and not its size. The other quantities are unchecked. Measured with Al alone, in other stacks: +40 mV for each 10¹⁴/cm² (Suarez-Segovia et al., IEEE Electron Device Letters), and +0.12 V for 0.56 nm of its oxide (Zheng et al., IEEE Transactions on Electron Devices, 2022). Measured with Dy alone, in other stacks: about −0.25 V from a 1 nm cap, of which an unknown share reached the interface (Van Elshocht et al., Journal of Vacuum Science and Technology B 27, 209, 2009).", "limits": "There is no silicon channel, gate metal or fixed charge, and the layer was put at the interface by hand. The potentials have no explicit long-range electrostatics. PET-MAD's energies favour large dipoles more than r²SCAN's do, so it probably exaggerates differences between layers. The slab's free faces can set its gap. The melt's height is fixed by an assumed volume for each oxide, which the added thickness mostly repeats.", "note": "This is one small glass. Its step scatters from glass to glass by 0.6 to 1.2 V, depending on the layer, so only the mean of many is a prediction. A state's shares are as our DFT code divides it among the atoms, and another division would give other shares.", "caution": "Some of these results are doubtful; see the notes after them.", "zero_of_the_shifts": "The blank only adds HfO₂ to HfO₂, which should shift nothing, yet its vacuum step lies 0.26 ± 0.05 V from that of the stack with no layer, for an unknown cause. So the zero of these shifts is unsure by about that much, and those from the blank were mostly more negative than the measured ones. This layer's mean shift is negative from the blank and positive from the stack with no layer, so the calculation doesn't show which way it moves a threshold.", "threshold_shift_of_all_cells_V": {"mean": -0.203, "standard_error": 0.077, "cells": 127, "mean_from_the_stack_with_no_layer": 0.067}, "r2SCAN": {"vacuum_step_hafnia_less_silica_eV": -1.324, "slab_gap_eV": 4.319, "highest_filled_state_shares": {"O": 0.95, "Si": 0.0, "Hf": 0.05, "Dy": 0.0, "Al": 0.0}, "lowest_empty_state_shares": {"O": 0.44, "Si": 0.0, "Hf": 0.53, "Dy": 0.01, "Al": 0.01}, "threshold_shift_V": 0.153, "largest_force_left_eV_per_angstrom": 0.076, "dopants": {"Al": {"effective_coordination_number": 3.98, "oxygen_bond_angstrom": 1.771, "share_of_its_oxygens_on_Si": 0.25, "share_of_its_oxygens_on_Hf": 0.62}, "Dy": {"effective_coordination_number": 5.46, "oxygen_bond_angstrom": 2.253, "share_of_its_oxygens_on_Si": 0.53, "share_of_its_oxygens_on_Hf": 0.33}}, "Si_O_Si_bridges": 43, "oxygens_on_one_Si": 10, "O_O_bonds": 0}, "structure_from_the_learned_potentials": {"cell_angstrom": [10.5, 10.5, 29.0], "elements": "O O O O O Si Si O O O O O O O Si O O Si O O O Si Si Si Si O O Si O O O Si O Si O O O O O O O Si O O O Si O Si O O Si Si O O Si O Si O O Si Si O O O Si O Si O O Si O Si Hf Hf Hf Hf Hf O O O O Hf O O Hf O Hf Hf Hf O O O O Hf O Hf O O O O O O O O O O O O O O O Hf Hf O Hf O Hf O O O Hf O Hf O O O O Hf O Hf O Hf Hf Hf O O O O O O O O O Hf O Dy Al O O O Dy O O Al Al O O O O O O Dy Al Dy", "tags": "11101111001111100001111010001011000001101101100001000001001011000110000121212121212221212211122211122221221121121221221211112211111121221221221111111111111111111111", "positions_angstrom": [[3.675, 9.084, 12.941], [2.469, 8.024, 10.799], [2.306, 4.783, 10.11], [6.349, 4.383, 5.868], [6.932, 8.933, 9.429], [2.526, 8.057, 12.428], [1.946, 3.921, 11.41], [5.302, 5.924, 11.735], [3.03, 7.819, 6.22], [0.044, 4.913, 8.599], [10.488, 0.437, 9.869], [9.608, 7.958, 14.978], [7.434, 9.728, 11.905], [7.583, 4.752, 11.179], [4.035, 10.429, 13.754], [4.617, 9.996, 6.389], [5.6, 1.878, 5.874], [1.66, 4.864, 8.655], [2.139, 3.711, 7.623], [2.858, 6.554, 13.019], [7.629, 7.249, 11.409], [7.884, 3.202, 10.884], [2.491, 9.082, 9.553], [7.954, 4.515, 6.132], [6.657, 6.048, 10.917], [3.749, 8.804, 8.569], [10.024, 2.492, 7.554], [2.183, 3.877, 6.002], [6.781, 2.634, 9.892], [4.959, 3.397, 7.948], [8.164, 10.394, 14.239], [1.159, 0.867, 10.903], [3.728, 3.622, 5.572], [8.817, 10.15, 6.268], [9.662, 0.844, 5.537], [1.021, 2.878, 5.406], [1.15, 9.013, 8.567], [5.734, 2.778, 12.743], [6.397, 6.378, 9.335], [2.187, 6.271, 8.06], [0.905, 4.665, 12.359], [4.381, 2.434, 12.029], [5.723, 0.973, 8.347], [9.39, 8.675, 10.168], [2.462, 0.036, 10.303], [6.803, 7.678, 8.419], [1.872, 5.429, 5.593], [10.202, 9.527, 9.051], [5.679, 7.827, 7.25], [3.651, 1.21, 12.815], [5.149, 3.364, 6.32], [10.038, 2.383, 5.926], [9.385, 9.998, 7.77], [8.171, 4.303, 7.748], [5.798, 0.552, 6.765], [4.355, 2.266, 10.395], [9.48, 3.697, 8.496], [8.848, 3.365, 5.386], [0.718, 0.599, 12.414], [4.233, 8.568, 7.055], [7.866, 8.689, 10.744], [9.246, 3.18, 9.993], [7.244, 10.468, 6.385], [8.555, 5.945, 5.616], [9.135, 7.288, 6.335], [1.513, 2.468, 10.885], [5.4, 2.344, 9.138], [8.223, 7.359, 7.694], [0.26, 7.228, 6.513], [1.817, 6.752, 6.548], [8.934, 8.699, 5.534], [7.042, 9.501, 13.494], [1.039, 1.378, 23.178], [5.105, 5.04, 19.306], [3.634, 3.129, 22.093], [10.419, 8.55, 19.52], [8.882, 6.629, 22.069], [3.956, 3.263, 19.946], [2.517, 4.877, 21.797], [6.966, 4.695, 18.382], [7.762, 4.88, 21.785], [2.834, 2.999, 18.24], [5.005, 3.133, 23.566], [7.447, 10.123, 23.603], [6.299, 1.377, 23.189], [9.201, 6.526, 19.908], [3.635, 6.63, 22.09], [10.392, 3.021, 16.416], [8.88, 10.128, 22.068], [2.191, 3.126, 23.614], [6.926, 3.376, 15.716], [1.377, 7.143, 16.314], [3.307, 8.714, 17.876], [6.299, 4.878, 23.186], [10.249, 3.128, 23.544], [1.043, 4.876, 23.179], [3.37, 10.491, 15.225], [6.115, 9.888, 18.922], [4.777, 5.158, 14.584], [5.044, 1.385, 21.607], [5.044, 8.379, 21.606], [7.448, 6.629, 23.6], [2.19, 6.629, 23.606], [9.182, 10.147, 19.986], [7.763, 8.378, 21.782], [10.291, 1.382, 21.588], [9.502, 4.64, 17.849], [1.529, 1.958, 16.931], [10.292, 8.382, 21.59], [7.374, 6.352, 16.241], [9.568, 2.123, 14.868], [6.301, 8.376, 23.184], [5.769, 4.869, 16.2], [7.447, 3.13, 23.602], [1.043, 8.38, 23.177], [3.791, 6.566, 19.906], [3.632, 10.132, 22.089], [5.003, 10.132, 23.561], [9.034, 5.711, 13.853], [2.188, 10.129, 23.61], [2.459, 10.412, 17.04], [1.149, 6.907, 19.293], [5.232, 1.07, 19.469], [3.844, 10.061, 20.102], [10.25, 6.63, 23.544], [5.003, 6.63, 23.566], [1.128, 2.911, 19.503], [4.877, 8.46, 19.402], [3.772, 1.176, 18.004], [2.629, 6.729, 17.86], [4.582, 6.244, 17.568], [0.23, 4.87, 19.462], [8.88, 3.129, 22.07], [10.278, 1.327, 19.445], [2.516, 1.381, 21.794], [10.292, 4.877, 21.592], [0.976, 10.196, 18.808], [2.518, 8.382, 21.796], [5.042, 4.883, 21.607], [6.415, 6.985, 19.322], [10.247, 10.134, 23.543], [7.763, 1.378, 21.791], [5.703, 10.448, 13.853], [7.99, 6.472, 18.245], [1.869, 4.81, 18.047], [9.745, 3.771, 13.352], [4.234, 5.427, 12.974], [6.944, 8.002, 13.992], [1.106, 8.365, 13.153], [4.54, 3.858, 17.567], [10.358, 10.146, 14.054], [0.538, 4.373, 15.162], [3.396, 3.82, 12.272], [8.039, 3.206, 18.579], [0.011, 8.274, 16.422], [9.436, 8.052, 17.796], [9.209, 1.983, 17.838], [9.133, 3.233, 20.009], [6.666, 2.278, 19.093], [0.712, 9.847, 16.095], [8.294, 2.503, 12.283], [7.153, 1.932, 14.176], [8.14, 6.946, 14.71], [0.759, 6.362, 14.2]]}, "structure_after_r2SCAN": {"cell_angstrom": [10.5, 10.5, 29.0], "elements": "O O O O O Si Si O O O O O O O Si O O Si O O O Si Si Si Si O O Si O O O Si O Si O O O O O O O Si O O O Si O Si O O Si Si O O Si O Si O O Si Si O O O Si O Si O O Si O Si Hf Hf Hf Hf Hf O O O O Hf O O Hf O Hf Hf Hf O O O O Hf O Hf O O O O O O O O O O O O O O O Hf Hf O Hf O Hf O O O Hf O Hf O O O O Hf O Hf O Hf Hf Hf O O O O O O O O O Hf O Dy Al O O O Dy O O Al Al O O O O O O Dy Al Dy", "tags": "11101111001111100001111010001011000001101101100001000001001011000110000121212121212221212211122211122221221121121221221211112211111121221221221111111111111111111111", "positions_angstrom": [[3.777, 8.98, 12.776], [2.47, 7.928, 10.722], [2.391, 4.756, 10.066], [6.349, 4.383, 5.868], [6.946, 8.917, 9.449], [2.577, 7.978, 12.344], [2.022, 3.874, 11.342], [5.312, 5.883, 11.663], [3.03, 7.819, 6.22], [0.044, 4.913, 8.599], [10.478, 0.422, 9.885], [9.705, 7.798, 14.822], [7.582, 9.654, 11.926], [7.574, 4.699, 11.154], [4.116, 10.305, 13.624], [4.617, 9.996, 6.389], [5.6, 1.878, 5.874], [1.66, 4.864, 8.655], [2.139, 3.711, 7.623], [2.906, 6.477, 12.942], [7.667, 7.184, 11.362], [7.894, 3.159, 10.856], [2.485, 9.045, 9.54], [7.954, 4.515, 6.132], [6.675, 6.002, 10.865], [3.749, 8.804, 8.569], [10.024, 2.492, 7.554], [2.183, 3.877, 6.002], [6.808, 2.606, 9.847], [4.959, 3.397, 7.948], [8.205, 10.249, 14.301], [1.176, 0.846, 10.891], [3.728, 3.622, 5.572], [8.817, 10.15, 6.268], [9.662, 0.844, 5.537], [1.021, 2.878, 5.406], [1.15, 9.013, 8.567], [5.775, 2.69, 12.727], [6.406, 6.355, 9.297], [2.187, 6.271, 8.06], [0.965, 4.633, 12.251], [4.426, 2.36, 12.008], [5.723, 0.973, 8.347], [9.431, 8.612, 10.138], [2.459, -0.021, 10.324], [6.803, 7.678, 8.419], [1.872, 5.429, 5.593], [10.202, 9.527, 9.051], [5.679, 7.827, 7.25], [3.696, 1.116, 12.75], [5.149, 3.364, 6.32], [10.038, 2.383, 5.926], [9.385, 9.998, 7.77], [8.171, 4.303, 7.748], [5.798, 0.552, 6.765], [4.38, 2.229, 10.378], [9.48, 3.697, 8.496], [8.848, 3.365, 5.386], [0.745, 0.658, 12.414], [4.233, 8.568, 7.055], [7.919, 8.631, 10.728], [9.275, 3.168, 9.993], [7.244, 10.468, 6.385], [8.555, 5.945, 5.616], [9.135, 7.288, 6.335], [1.553, 2.44, 10.805], [5.409, 2.343, 9.123], [8.223, 7.359, 7.694], [0.26, 7.228, 6.513], [1.817, 6.752, 6.548], [8.934, 8.699, 5.534], [7.12, 9.374, 13.489], [1.264, 1.184, 22.966], [5.294, 4.852, 19.127], [3.858, 2.934, 21.881], [10.627, 8.371, 19.322], [9.106, 6.434, 21.858], [4.156, 3.068, 19.739], [2.742, 4.683, 21.585], [7.148, 4.523, 18.232], [7.987, 4.685, 21.573], [3.017, 2.824, 18.046], [5.229, 2.938, 23.354], [7.671, 9.928, 23.391], [6.523, 1.182, 22.977], [9.414, 6.324, 19.715], [3.859, 6.436, 21.878], [10.573, 2.854, 16.246], [9.104, 9.934, 21.857], [2.415, 2.932, 23.402], [7.119, 3.257, 15.616], [1.501, 6.958, 16.121], [3.446, 8.51, 17.678], [6.524, 4.684, 22.974], [10.473, 2.934, 23.333], [1.268, 4.681, 22.968], [3.463, 10.321, 15.087], [6.257, 9.695, 18.592], [4.879, 5.053, 14.474], [5.268, 1.19, 21.396], [5.269, 8.184, 21.394], [7.672, 6.434, 23.389], [2.414, 6.434, 23.395], [9.39, 9.961, 19.777], [7.988, 8.183, 21.57], [10.515, 1.187, 21.376], [9.67, 4.444, 17.656], [1.696, 1.781, 16.754], [10.516, 8.188, 21.378], [7.523, 6.203, 16.099], [9.716, 1.935, 14.728], [6.525, 8.181, 22.973], [5.93, 4.753, 16.046], [7.672, 2.935, 23.391], [1.267, 8.185, 22.965], [3.979, 6.371, 19.7], [3.857, 9.937, 21.877], [5.228, 9.937, 23.349], [9.118, 5.521, 13.73], [2.413, 9.934, 23.398], [2.602, 10.228, 16.9], [1.351, 6.733, 19.078], [5.425, 0.876, 19.233], [4.057, 9.864, 19.889], [10.474, 6.435, 23.332], [5.228, 6.436, 23.354], [1.325, 2.732, 19.321], [5.061, 8.266, 19.167], [3.944, 1.005, 17.805], [2.799, 6.536, 17.636], [4.785, 6.098, 17.388], [0.416, 4.685, 19.258], [9.105, 2.935, 21.858], [10.466, 1.151, 19.239], [2.74, 1.186, 21.583], [10.516, 4.682, 21.38], [1.185, 10.022, 18.641], [2.743, 8.188, 21.584], [5.266, 4.689, 21.395], [6.611, 6.814, 19.147], [10.472, 9.94, 23.331], [7.987, 1.183, 21.58], [5.773, 10.326, 13.748], [8.174, 6.3, 18.078], [2.028, 4.623, 17.829], [9.879, 3.583, 13.221], [4.276, 5.353, 12.902], [7.011, 7.859, 13.925], [1.176, 8.323, 13.069], [4.702, 3.707, 17.37], [10.391, 10.074, 13.994], [0.683, 4.208, 14.986], [3.44, 3.746, 12.243], [8.221, 3.027, 18.356], [0.151, 8.099, 16.24], [9.61, 7.866, 17.626], [9.394, 1.793, 17.637], [9.318, 3.044, 19.794], [6.862, 2.075, 18.858], [0.838, 9.677, 15.961], [8.302, 2.409, 12.226], [7.234, 1.798, 14.102], [8.245, 6.789, 14.562], [0.811, 6.229, 14.027]]}, "notes_on_the_results": {"known_limit": "Where our DFT code holds a lanthanide's 4f shell in the core, it uses pslibrary's PAW files with an added f projector. That projector was set by agreement with VASP, so a repeat in VASP isn't wholly independent. "}, "run_times": ["melt and quench of 2 cells with the learned potential PET-MAD, 64 runs (164 atoms): 2,225 to 6,183 s each on 4 vCPUs (AMD EPYC, Intel Xeon).", "r²SCAN relaxation in our DFT code, 128 runs (164 atoms): 113 to 864 s each on 16 vCPUs (AMD EPYC, Intel Xeon).", "HSE06 single point in our DFT code, 4 runs (164 atoms): 510 to 821 s each on 16 vCPUs (AMD EPYC, Intel Xeon)."]}